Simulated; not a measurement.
{"formula": "BaGa(PO4)2", "space_group": "P-3", "property": "relaxed structure and formation energy", "method": {"name": "r²SCAN", "program": "dft", "known_error": "On oxides and halides in our tests, it missed measured formation enthalpies by 0.07 eV per atom and volumes by 1% on average. Its competing phases and elements may have used any of our builds. Put on one zero, their energies agreed within 0.13 meV per atom in nine of ten, but about one magnetic run in fifty ended in another state."}, "notes": ["A learned potential took the relaxation's first steps, and DFT finished it. No distortion of lower symmetry was looked for, except any that an order of spins or orbitals brings, so the crystal may be unstable against one.", "The hull is built from a list of measured and predicted phases of these elements, in the same method. Most of those were relaxed by a learned potential and then loosely by DFT, which in a few left the potential's cell as it was.", "The states at the Fermi level are averaged over about 0.1 eV.", "A label such as O1 counts that element's sites, in the structure's order.", "The formation energy is relative to bcc Ba, α-Ga, black P (measured enthalpies usually start from red P or else from white P, which lies higher) and O₂ molecules.", "Our list of phases has no other structure of this formula, so none was compared.", "r²SCAN can give a metal moments that are too large, or that the real one lacks, and can choose the wrong order."], "caution": "Some of these results are doubtful; see the notes after them.", "values": {"formation_energy_eV_per_atom": -2.457, "energy_above_hull_meV_per_atom": 84, "cohesive_energy_eV_per_atom": 5.32, "band_gap_eV": 0.0, "states_at_fermi_level_per_eV_per_atom": 0.42, "unenhanced_sommerfeld_coefficient_mJ_per_K2_per_mol_of_atoms": 1.0, "density_g_per_cm3": 4.15, "volume_Å3_per_atom": 13.25, "magnetic_order": "ferromagnetic", "kind_of_order_is_decided_in_this_method": true, "net_moment_μB_per_formula_unit": 1.0, "dimensions_of_bonding": 3, "is_polar": false, "nearest_neighbours_Å": {"P–O": 1.53, "Ga–O": 1.95, "Ba–O": 2.92}, "neighbours": {"Ba": "12 O (6 at 2.92 and 6 at 2.96 Å) [distorted BaO₁₂ cuboctahedron]", "Ga": "6 O at 1.95 Å [GaO₆ octahedron, angles 87 to 93°]", "P": "4 O (3 at 1.53 and 1 at 1.54 Å)", "O1": "1 P at 1.54 Å and 3 Ba at 2.92 Å", "O2": "1 P at 1.53 Å, 1 Ga at 1.95 Å (P–O–Ga 143°) and 1 Ba at 2.96 Å"}, "shortest_distances_of_other_pairs_Å": {"Ba–Ga": 3.71}, "lowest_mixture_of_other_formulas": [{"formula": "GaPO4", "space_group": "P3_121", "share_of_atoms": 0.5, "formation_energy_eV_per_atom": -2.312, "structure_is_from": "the Materials Project"}, {"formula": "Ba2P2O7", "space_group": "Pnma", "share_of_atoms": 0.458, "formation_energy_eV_per_atom": -3.018, "structure_is_from": "the Materials Project"}, {"formula": "O2", "space_group": "C2/m", "share_of_atoms": 0.042, "formation_energy_eV_per_atom": -0.028, "structure_is_from": "the Materials Project"}], "energy_above_that_mixture_meV_per_atom": 84}, "structure": {"cell": {"a": 4.971, "c": 7.429}, "sites": [["Ba", "1a", 0, 0, 0], ["Ga", "1b", 0, 0, 0.5], ["P", "2d", "1/3", "2/3", 0.2809], ["O", "2d", "1/3", "2/3", 0.0733], ["O", "6g", 0.0808, 0.3425, 0.3403]], "relaxed_in": "r²SCAN", "before_relaxation": {"source": "a calculated one from the Alexandria database", "space_group": "P-3", "cell": {"a": 5.052, "c": 7.574}, "sites": [["Ba", "1a", 0, 0, 0], ["Ga", "1b", 0, 0, 0.5], ["P", "2d", "1/3", "2/3", 0.2812], ["O", "2d", "1/3", "2/3", 0.0762], ["O", "6g", 0.0891, 0.3422, 0.3402]]}}, "notes_on_the_results": {"notes": ["Through its 12 O, Ba shares faces with 2 Ga, and edges with 6 Ba and 6 P. Through its 6 O, Ga shares faces with 2 Ba, and corners with 6 P. Through its 4 O, P shares edges with 3 Ba, and corners with 3 Ga.", "Its Fermi level lies about 0.3 eV below a gap of about 5.9 eV, with 1 hole between them for every 12 atoms. The crystal's carriers and moments are those of holes in its anions' p bands. A functional without exact exchange spreads such holes too far, and so can a hybrid on the same symmetric structure. A real crystal would probably trap them, on single anions or in bonds between two, and not be a magnetic metal."]}, "run_times": {"relaxation_and_ground_state": ["The learned potential PET-MAD, first guess at the structure, which DFT may not use (12 atoms): 13 s on 4 vCPUs (Intel Xeon).", "r²SCAN single point, 5 runs (12 atoms): from 12 s to 37 s (both of those: 192 k-points, spin-polarised, light settings) on 4 vCPUs, summing to 1.7 min.", "r²SCAN single point, 9 runs (spin-polarised): from 5 s (24 atoms, 96 k-points, light settings) to 36 s (48 atoms, 48 k-points, light settings) on 16 vCPUs (AMD EPYC), summing to 2.8 min.", "r²SCAN relaxation, 2 runs (spin-polarised): 15 s (12 atoms, 288 k-points, 7 steps) and 19 s (24 atoms, 144 k-points, 5 steps) on 16 vCPUs (AMD EPYC).", "r²SCAN single point with band energies, 2 runs (12 atoms, 648 k-points, spin-polarised): 11 s (bands at 26 k-points) and 20 s (bands at 284 k-points) on 16 vCPUs (AMD EPYC).", "Together these used 69 vCPU-minutes."]}}